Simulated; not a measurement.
{"formula": "ReI3", "space_group": "P2_1/m", "property": "point defect", "of": {"defect": "I vacancy", "site": ["I", "4f", 0.1535, 0.5907, 0.9832]}, "method": {"name": "DD-RSH-CAM supercell at one k-point, with the atoms held where r²SCAN+rVV10 left them after a search in PBEsol, and corrected for its size", "program": "VASP 6.6.1, with our DFT code for the band gap and the permittivities, and pydefect 0.10.1 for the correction", "known_error": "Seven anion vacancies' levels were 0.2 eV from measured ones on average."}, "caution": "Some of these results are doubtful; see the notes after them.", "structure": {"cell": {"a": 8.826, "b": 11.366, "c": 9.31, "beta": 109.68}, "sites": [["Re", "2e", 0.1743, 0.25, 0.364], ["Re", "4f", 0.1697, 0.1411, 0.1385], ["I", "2e", 0.1546, 0.25, 0.8694], ["I", "2e", 0.4613, 0.25, 0.5634], ["I", "2e", 0.8909, 0.25, 0.3932], ["I", "4f", 0.1535, 0.5907, 0.9832], ["I", "4f", 0.1719, 0.0082, 0.3868], ["I", "4f", 0.4758, 0.0899, 0.1947]], "relaxed_in": "r²SCAN+rVV10", "starting_structure": "a calculated one from the Materials Project"}, "values": {"host_band_gap_eV": 1.56, "stable_charges": null, "transition_levels": [{"charges": "+1/0", "above_valence_band_eV": null, "below_conduction_band_eV": null}]}, "ground_state": {"method": "r²SCAN+rVV10", "program": "our DFT code", "energy_above_hull_meV_per_atom": 0, "magnetic_order": "none"}, "notes_on_the_results": {"notes": ["Charges from +3 to −1 were calculated, in a supercell of 48 atoms whose images lie 10.5 Å apart. There, at one mean-value k-point, away from Γ, VASP relaxed 16 defect structures with PBEsol, and then, with r²SCAN+rVV10, the best at each charge that the defect held. A relaxation stops, often at its first step in the second functional, once it is predicted to gain under 4 meV more in the first or 8 meV in the second, and that gain is counted. One that runs out of steps may have up to 50 meV left. The size correction (after Kumagai and Oba) uses a static permittivity of 6.1 to 7.9 by axis. Of three sites it is on the one that is lowest at a charge of +1, by 0.22 and 0.66 eV in PBEsol. Its other charges were started only there, and on another site its levels may differ. Of the six sites that I has, only three were calculated.", "VASP then ran DD-RSH-CAM on three of the defect's structures and on the perfect cell, with the atoms held. Those are the states that were stable in r²SCAN or might become so, and the hybrid hasn't tested any other charge. The valence-band top is the perfect cell's highest level, moved by r²SCAN's step from its k-point to the true top, and the gap of 1.6 eV is DD-RSH-CAM's by our DFT code. These values leave out spin–orbit coupling, which narrows the ground state's gap by 0.05 eV. DD-RSH-CAM's share of exact exchange falls from 100% at short range to 15% at long range, which is the inverse of the crystal's electronic permittivity, and is half way between at 0.4 Å. Where a band edge is made of d levels whose shell isn't full, DD-RSH-CAM's gap can be far too wide: by 1 to 3 eV in the monoxides from MnO to NiO (Liu et al., 2020, J. Phys.: Condens. Matter 32, 015502). In our tests it is 0.7 eV too wide in TiO₂, whose shell is empty, and in LiCoO₂, whose cobalt has no moment, it is 6.5 eV where HSE06 gives 4.2.", "As the Fermi level rises through the gap, the defect's charge seems to go from +1 to 0. (+1/0) isn't settled, and came out 0.26 eV above the valence-band top and 1.30 eV below the conduction-band bottom. No negative state was found to be stable in the gap.", "Counting from the valence-band top, the study from r²SCAN+rVV10's energies, in HSE06's gap of 1.3 eV, has (+1/0) at 0.71 eV. That puts (+1/0) 0.62 eV below HSE06's conduction-band bottom.", "At a charge of +1, its 2 nearest Re (at first 2.75 to 2.99 Å away) move about 0.15 Å outwards. At a charge of 0, with one unpaired electron and 82% of the atoms' spin on seven Re, its 2 nearest Re (at first 2.75 to 2.99 Å away) move about 0.15 Å outwards.", "At a charge of 0, DD-RSH-CAM leaves a force of 1.4 eV/Å, net of any in the perfect cell, on an atom, so that state might gain up to some tenths of an eV by relaxing.", "At a charge of 0 the host's own atoms have taken moments in the hybrid, which the runs without spin lack. That can make it far too stable, so these levels and energies can't be trusted.", "The remaining notes are on the crystal's structure and ground state.", "At its size, the gap in r²SCAN+rVV10 is typically 20 to 40% too narrow, by our tests, and can be under half the real one."]}, "run_times": {"this_property": ["Our DFT code, r²SCAN DFPT permittivity and Born charges with their ground state (24 atoms, 36 k-points, further k-points of its own for the field's response): 3.6 min on 16 vCPUs (Intel Xeon).", "Our DFT code, RPA@r²SCAN dielectric matrix at one q-point with its ground state (24 atoms, 1 k-point, 3,669 empty bands, 100 eV screening cutoff): 2.4 min on 16 vCPUs (AMD EPYC).", "Our DFT code, DD-RSH-CAM single point (24 atoms, 8 k-points): 5.5 min on 32 vCPUs (Intel Xeon).", "Our DFT code, DD-RSH-CAM's screened stand-in single point with band energies (24 atoms, 8 k-points, bands at 3 k-points): 6.0 min on 32 vCPUs (Intel Xeon).", "Our DFT code, r²SCAN single point (24 atoms, 12 k-points): 35 s on 4 vCPUs (AMD EPYC).", "Our DFT code, r²SCAN single point (24 atoms, 48 k-points): 25 s on 16 vCPUs (AMD EPYC).", "Our DFT code, r²SCAN single point with band energies, 3 runs (24 atoms): from 20 s (24 k-points, bands at 4 k-points) to 80 s (36 k-points, bands at 71 k-points) on 16 vCPUs (AMD EPYC), summing to 2.1 min.", "Our DFT code, HSE06 single point with band energies (24 atoms, 8 k-points, bands at 3 k-points): 5.8 min on 32 vCPUs (AMD EPYC).", "Our DFT code, HSE06 single point (24 atoms, 8 k-points): 5.7 min on 32 vCPUs (AMD EPYC).", "Our DFT code, r²SCAN DFPT Γ-point phonons, permittivity and Born charges with their ground state (24 atoms, 36 k-points, further k-points of its own for the field's response): 5.8 min on 16 vCPUs (AMD EPYC).", "pydefect, finite-size charge corrections, 17 runs: 2 to 4 s each on 4 vCPUs (AMD EPYC), summing to 46 s.", "Its runs, timed or not, include those on the perfect crystal, and the semilocal search for the defect's structures."]}}